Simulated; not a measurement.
{"formula": "TlMgAuSe2", "space_group": "P2/c", "property": "Mössbauer parameters", "of": {"nucleus": "197Au"}, "method": {"name": "r²SCAN+rVV10", "program": "dft", "known_error": "Those of linear gold(I) were 11 to 38% too small, and those of square-planar gold(III) up to 1.9 mm/s off, most of all where the measured one is near zero."}, "notes": ["Spin–orbit coupling is left out, which can move the gradients at and beside Tl and Au. In our tests it moved some heavy elements' by next to nothing, and Bi's in Bi₂Se₃ by over half.", "The line was fitted to shifts from −1.47 to +2.45 mm/s, so one outside that range may be further off.", "The remaining notes are on the crystal's structure and ground state.", "The gap in r²SCAN+rVV10 is typically 20 to 30% too narrow, by our tests.", "With spin–orbit coupling a gap in r²SCAN+rVV10 is usually too narrow, so it needn't be nearer the real one than the gap without."], "structure": {"cell": {"a": 7.209, "b": 5.628, "c": 6.808, "beta": 106.64}, "sites": [["Tl", "2e", 0, 0.3235, 0.25], ["Mg", "2f", 0.5, 0.9901, 0.25], ["Au", "2b", 0.5, 0.5, 0], ["Se", "4g", 0.2562, 0.1882, 0.9313]], "relaxed_in": "r²SCAN+rVV10", "starting_structure": "a calculated one from the Alexandria database"}, "values": {"sites": {"Au": {"isomer_shift_mm_per_s": null, "quadrupole_splitting_mm_per_s": -5.28, "Vzz_1e21_V_per_m2": -48.7, "asymmetry": 0.36, "Vzz_axis": "towards a neighbouring Se"}}}, "ground_state": {"method": "r²SCAN+rVV10", "program": "dft", "energy_above_hull_meV_per_atom": 71, "magnetic_order": "none"}, "notes_on_the_results": {"notes": ["The parameters are for atoms at rest. Velocities are for the γ ray of 77.3 keV. The splitting has the sign of eQVzz, for the ground level's tabulated quadrupole moment Q of +547 mb (Stone, IAEA, INDC(NDS)-0833, 2021).", "At Au the isomer shift comes out as +2.49 mm/s.", "By Löwdin's projections in the DFT code, Au's d orbitals hold 9.73 electrons, and dxy + dx²−y² − (dxz + dyz)/2 − dz² is +0.20, with z along the axis of Vzz. These counts move charge from anions to cations, so they compare only between sites with like neighbours, and to about 0.03 electron. A positive imbalance makes Vzz more positive, but uneven p orbitals, which aren't counted, often outweigh it.", "The isomer shift is against a source in Pt, from the density at the nucleus by a straight line that is fitted to the measured shifts of 12 sites. It misses those by nearly a fifth of their range, so the shift isn't given as a value."]}, "run_times": {"this_property": ["r²SCAN+rVV10 single point with electric field gradients (10 atoms, 150 k-points): 31 s on 4 vCPUs (Intel Xeon).", "r²SCAN+rVV10 single point (10 atoms, 150 k-points): 20 s on 16 vCPUs (Intel Xeon).", "Together these used 7.4 vCPU-minutes."]}}